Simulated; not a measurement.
{"formula": "Nb2O2(Se2O5)(SeO3)2", "space_group": "Pc", "property": "relaxed structure and formation energy", "method": {"name": "r²SCAN", "program": "dft", "known_error": "On oxides and halides in our tests, it missed measured formation enthalpies by 0.07 eV per atom and volumes by 1% on average. Its competing phases and elements may have used one too. Put on one zero, their energies agreed within 0.13 meV per atom in nine of ten, but about one magnetic run in fifty ended in another state."}, "notes": ["The hull is built from a list of measured and predicted phases of these elements, in the same method. Most of those were relaxed by a learned potential and then loosely by DFT, which in a few left the potential's cell as it was.", "In our tests the cohesive energies of 22 transition metals missed by 0.4 eV per atom on average, and a compound carries its elements' errors in proportion.", "A label such as Nb1 counts that element's sites, in the structure's order.", "The formation energy is relative to bcc Nb, trigonal Se and O₂ molecules.", "Our list of phases has no other structure of this formula, so none was compared.", "The gap in r²SCAN is typically 20 to 30% too narrow, by our tests."], "values": {"formation_energy_eV_per_atom": -1.531, "energy_above_hull_meV_per_atom": 0, "cohesive_energy_eV_per_atom": 4.68, "band_gap_eV": 2.82, "gap_is_direct": false, "least_direct_gap_eV": 2.84, "density_g_per_cm3": 4.26, "volume_Å3_per_atom": 14.56, "magnetic_order": "none", "dimensions_of_bonding": 3, "is_polar": true, "nearest_neighbours_Å": {"Se–O": 1.63, "Nb–O": 1.79}, "neighbours": {"Nb1 and Nb2": "6 O at 1.79 to 2.15 Å [NbO₆ octahedron, uneven bonds, angles 81 to 98°]", "Se1, Se2 and Se4": "3 O at 1.63 to 1.82 Å [SeO₃ trigonal pyramid]", "Se3": "3 O (1 at 1.63, 1 at 1.75 and 1 at 1.84 Å) [SeO₃ trigonal pyramid]", "O1 and O6": "2 Nb (1 at 1.79 and 1 at 2.15 Å) (149° apart)", "O2, O3, O4, O5, O7, O8, O12 and O13": "1 Se at 1.69 to 1.75 Å and 1 Nb at 1.96 to 2.03 Å (Se–O–Nb 138 to 168°)", "O9 and O11": "1 Se at 1.63 Å", "O10": "2 Se at 1.82 and 1.84 Å (125° apart)"}, "shortest_distances_of_other_pairs_Å": {"Nb–Nb": 3.8}, "lowest_mixture_of_other_formulas": [{"formula": "SeO2", "space_group": "P4_2/mbc", "share_of_atoms": 0.632, "formation_energy_eV_per_atom": -0.705, "structure_is_from": "the Materials Project"}, {"formula": "Nb2O5", "space_group": "C2/c", "share_of_atoms": 0.368, "formation_energy_eV_per_atom": -2.889, "structure_is_from": "the Materials Project"}], "energy_above_that_mixture_meV_per_atom": -21}, "structure": {"cell": {"a": 11.461, "b": 6.724, "c": 7.59, "beta": 108.95}, "sites": [["Nb", "2a", 0, 0.0043, 0], ["Nb", "2a", 0.3496, 0.4932, 0.8893], ["Se", "2a", 0.0126, 0.4442, 0.7393], ["Se", "2a", 0.336, 0.0567, 0.1524], ["Se", "2a", 0.6613, 0.4824, 0.4333], ["Se", "2a", 0.6739, 0.0709, 0.7794], ["O", "2a", 0.0034, 0.0781, 0.2282], ["O", "2a", 0.011, 0.2871, 0.5592], ["O", "2a", 0.168, 0.4784, 0.8323], ["O", "2a", 0.1828, 0.0144, 0.0538], ["O", "2a", 0.3327, 0.2156, 0.3279], ["O", "2a", 0.3552, 0.4212, 0.6647], ["O", "2a", 0.3595, 0.2133, 0.9899], ["O", "2a", 0.5305, 0.4727, 0.5034], ["O", "2a", 0.5879, 0.0995, 0.3288], ["O", "2a", 0.6775, 0.246, 0.964], ["O", "2a", 0.7669, 0.4157, 0.626], ["O", "2a", 0.8205, 0.0212, 0.3891], ["O", "2a", 0.9921, 0.287, 0.9028]], "relaxed_in": "r²SCAN", "before_relaxation": {"source": "a calculated one from the Materials Project", "space_group": "Pc", "cell": {"a": 11.491, "b": 6.708, "c": 7.623, "beta": 109.33}, "sites": [["Nb", "2a", 0, 0.0031, 0], ["Nb", "2a", 0.3497, 0.4946, 0.8931], ["Se", "2a", 0.0107, 0.4486, 0.7402], ["Se", "2a", 0.338, 0.0524, 0.1555], ["Se", "2a", 0.6617, 0.4809, 0.4359], ["Se", "2a", 0.6721, 0.0724, 0.7775], ["O", "2a", 0.0033, 0.081, 0.2299], ["O", "2a", 0.0085, 0.2915, 0.5594], ["O", "2a", 0.1667, 0.4833, 0.8317], ["O", "2a", 0.1844, 0.008, 0.0572], ["O", "2a", 0.3345, 0.211, 0.3314], ["O", "2a", 0.3569, 0.419, 0.6673], ["O", "2a", 0.359, 0.2114, 0.9925], ["O", "2a", 0.533, 0.4706, 0.5096], ["O", "2a", 0.5863, 0.0998, 0.3272], ["O", "2a", 0.6765, 0.246, 0.9636], ["O", "2a", 0.769, 0.4164, 0.6301], ["O", "2a", 0.8183, 0.0219, 0.3863], ["O", "2a", 0.9932, 0.2891, 0.9046]]}}, "notes_on_the_results": {"notes": ["DFT reaches this structure both by itself and after a learned potential has taken the relaxation's first steps. No distortion of lower symmetry was looked for, except any that an order of spins or orbitals brings, so the crystal may be unstable against one.", "Through its 6 O, each Nb shares corners with 2 Nb (Nb–O–Nb 149°) and 4 Se. Through their 3 O, Se1 and Se2 each share corners with 3 Nb. Through their 3 O, Se3 and Se4 each share corners with 1 Nb and 1 Se (Se–O–Se 125°).", "The relaxed crystal is itself among the listed phases, one from the Materials Project, and the Materials Project or the COD lists a sample in its space group.", "No moments survive from a start with parallel spins.", "The band gap is indirect, from the zone-boundary point k = (0.5, 0.5, 0) to the zone-boundary point k = (0, 0.5, 0). At their nearest, the two edges' k-points lie 0.29 Å⁻¹ apart. The least direct gap lies at the zone-boundary point k = (0, 0.5, 0). Here k is in the reciprocal axes of the conventional cell."]}, "run_times": {"relaxation_and_ground_state": ["The learned potential PET-MAD, first guess at the structure, which DFT may not use (38 atoms): 19 s on 4 vCPUs (AMD EPYC).", "r²SCAN single point, 3 runs (38 atoms): from 19 s (18 k-points, spin-polarised) to 33 s (72 k-points) on 16 vCPUs (AMD EPYC), summing to 73 s.", "r²SCAN relaxation, 2 runs (38 atoms): 20 s (12 k-points, 8 steps) and 31 s (18 k-points, 10 steps) on 16 vCPUs (AMD EPYC).", "r²SCAN single point with band energies, 2 runs (38 atoms, 18 k-points): 23 s (bands at 20 k-points) and 41 s (bands at 57 k-points) on 16 vCPUs (AMD EPYC).", "Together these used 51 vCPU-minutes."]}}